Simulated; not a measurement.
{"formula": "Ba2PtAl2", "space_group": "R-3m", "property": "magnetic moments under pressure", "method": {"name": "r²SCAN, from cells of slightly less and more volume with the shape and atoms relaxed, at 0 K", "program": "dft", "known_error": "In our tests of r²SCAN on three strongly magnetic metals, the net moment's fall with pressure was within 12% of the measured one in two of them, but three times too small in YFe₂, and in 29 crystals whose d ln m/d ln V was 1 or more, another meta-GGA found no magnetic order in half, and typically differed by a factor of two in the rest."}, "notes": ["The values leave out spin–orbit coupling.", "The remaining notes are on the crystal's structure and ground state.", "r²SCAN can give a metal moments that are too large, or that the real one lacks, and can choose the wrong order."], "caution": "Some of these results are doubtful; see the notes after them.", "structure": {"cell": {"a": 4.328, "c": 30.791}, "sites": [["Ba", "6c", 0, 0, 0.4294], ["Pt", "3a", 0, 0, 0], ["Al", "6c", 0, 0, 0.315]], "relaxed_in": "r²SCAN", "starting_structure": "a calculated one from the Alexandria database"}, "values": {"log_moment_slope_with_log_volume": null, "hydrostatic_bulk_modulus_GPa": 23.7}, "ground_state": {"method": "r²SCAN", "program": "dft", "energy_above_hull_meV_per_atom": 26, "magnetic_order": "ferromagnetic", "kind_of_order_is_decided_in_this_method": false}, "notes_on_the_results": {"notes": ["With 2% less and more volume (steps of 0.02 in ln V), and the shape and atoms relaxed, in the same magnetic order, the pressure changes by +0.49 and −0.46 GPa, which is a bulk modulus of 23.7 GPa. Each 1% of volume changes a by 0.17% and c by 0.65%.", "The integral of the spin density's size, which is 0.28 μB per atom, changes by +0.29% when squeezed and by +0.89% when stretched. Those make no single slope, as where the spin state changes. The squeezed side alone gives a d ln m/d ln V of −0.15 and the stretched side 0.44, and neither counts as a result.", "In this method a strain lowers the structure's energy, so it is mechanically unstable, and these results are for it with its symmetry kept.", "The remaining notes are on the crystal's structure and ground state.", "The magnetic order is undecided, since a rougher run with opposed spins, which are slight within the atomic spheres, ended near or below parallel spins and wasn't followed up."]}, "run_times": {"this_property": ["r²SCAN relaxation in a fixed cell, 5 runs (5 atoms, 675 k-points, spin-polarised): from 11 s (2 steps) to 30 s (4 steps) on 16 vCPUs, summing to 1.7 min."]}}